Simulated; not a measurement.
{"formula": "Rb3U2NpO9", "space_group": "P-3m1", "property": "relaxed structure and formation energy", "method": {"name": "r²SCAN", "program": "dft", "known_error": "On compounds of Pa to Cm in our tests, with or without rVV10, it missed over 50 measured formation enthalpies by 0.07 to 0.08 eV per atom and 147 volumes by 2.2% on average."}, "notes": ["A learned potential took the relaxation's first steps, and DFT finished it. No distortion of lower symmetry was looked for, except any that an order of spins or orbitals brings, so the crystal may be unstable against one.", "The values with spin–orbit coupling rest on a further run, with no atom moved and the spins started along c. All the others leave it out. With Pa to Cm we haven't tested the coupling's effect on the formation energy against measurement, and it can differ much between functionals and between programs.", "The hull is built from a list of measured and predicted phases of these elements, in the same method. Most of those were relaxed by a learned potential and then loosely by DFT, which in a few left the potential's cell as it was.", "In our tests the cohesive energies of Th to Cm missed by up to 1 eV per atom.", "A label such as Rb1 counts that element's sites, in the structure's order.", "The formation energy is relative to bcc Rb, α-U, α-Np and O₂ molecules.", "Our list of phases has no other structure of this formula, so none was compared.", "A partly filled 5f shell has several states in r²SCAN, and a calculation can end in one that is up to 0.1 eV per atom above the lowest, with another gap and another ranking of the magnetic orders.", "The moments on uranium and neptunium are the spins alone, without the orbital moment, which opposes the spin and is usually as large or larger. The real moments on uranium and neptunium, and their order, may be quite different, or they may vanish.", "Uranium and neptunium have no stable isotopes, so this crystal is radioactive.", "With spin–orbit coupling a gap in r²SCAN is usually too narrow, so it needn't be nearer the real one than the gap without.", "r²SCAN can choose the wrong magnetic order, or give one to a crystal that really has none."], "values": {"formation_energy_eV_per_atom": -3.106, "energy_above_hull_meV_per_atom": 19, "cohesive_energy_eV_per_atom": 5.98, "band_gap_eV": 0.89, "gap_is_direct": false, "least_direct_gap_eV": 0.9, "density_g_per_cm3": 7.6, "volume_Å3_per_atom": 16.22, "magnetic_order": "antiferromagnetic", "kind_of_order_is_decided_in_this_method": true, "net_moment_μB_per_formula_unit": 0.0, "formation_energy_with_spin_orbit_eV_per_atom": -3.133, "band_gap_with_spin_orbit_eV": 0.65, "dimensions_of_bonding": 3, "is_polar": false, "nearest_neighbours_Å": {"Np–O": 2.16, "U–O": 2.17, "Rb–O": 3.06}, "neighbours": {"Rb1": "12 O at 3.06 Å [RbO₁₂ cuboctahedron]", "Rb2": "12 O at 3.06 Å [RbO₁₂ cuboctahedron]", "U": "6 O at 2.17 Å [UO₆ octahedron]", "Np": "6 O at 2.16 Å [NpO₆ octahedron]", "O1": "2 U at 2.17 Å (180° apart) and 4 Rb at 3.06 Å", "O2": "1 Np at 2.16 Å, 1 U at 2.17 Å and 4 Rb at 3.06 Å"}, "shortest_distances_of_other_pairs_Å": {"Rb–U": 3.75, "Rb–Np": 3.75}, "lowest_mixture_of_other_formulas": [{"formula": "Rb2UO4", "space_group": "I4/mmm", "share_of_atoms": 0.467, "formation_energy_eV_per_atom": -2.842, "structure_is_from": "the Materials Project"}, {"formula": "RbUO3", "space_group": "Pm-3m", "share_of_atoms": 0.333, "formation_energy_eV_per_atom": -3.181, "structure_is_from": "the Materials Project"}, {"formula": "NpO2", "space_group": "Fm-3m", "share_of_atoms": 0.2, "formation_energy_eV_per_atom": -3.689, "structure_is_from": "the Materials Project"}], "energy_above_that_mixture_meV_per_atom": 19}, "structure": {"cell": {"a": 6.122, "c": 7.499}, "sites": [["Rb", "1a", 0, 0, 0], ["Rb", "2d", "1/3", "2/3", 0.3337], ["U", "2d", "1/3", "2/3", 0.8331], ["Np", "1b", 0, 0, 0.5], ["O", "3e", 0.5, 0, 0], ["O", "6i", 0.1663, 0.8337, 0.6663]], "relaxed_in": "r²SCAN", "before_relaxation": {"source": "a calculated one from the Alexandria database", "space_group": "P-3m1", "cell": {"a": 6.156, "c": 7.539}, "sites": [["Rb", "1a", 0, 0, 0], ["Rb", "2d", "1/3", "2/3", 0.334], ["U", "2d", "1/3", "2/3", 0.8323], ["Np", "1b", 0, 0, 0.5], ["O", "3e", 0.5, 0, 0], ["O", "6i", 0.1685, 0.8315, 0.6685]]}}, "notes_on_the_results": {"notes": ["Through its 6 O, U shares corners with 3 U (U–O–U 180°) and 3 Np. Through its 6 O, Np shares corners with 6 U. That count leaves out Rb.", "In its magnetic order, a distortion strains the crystal by up to 0.3% and shifts atoms by up to 0.09 Å, which is averaged out in the structure that is given. Before that averaging, Np has 6 O (4 at 2.11 and 2 at 2.26 Å); U has 6 O at 2.09 to 2.21 Å.", "Its gap is called direct or indirect in the zone of the magnetic cell, which is twice as large as the crystal's primitive cell and folds its bands. r²SCAN puts the filled 5f levels of uranium and neptunium too high and the empty ones too low, so the real gap may be much wider than r²SCAN's, as it was by 1.5 to 2 eV in our tests of three dioxides.", "Spin–orbit coupling changes the gap by at most a third, and on average narrows the direct gaps by under a third of the least one, so the bands are taken not to be inverted by it."]}, "run_times": {"relaxation_and_ground_state": ["The learned potential PET-OMat, first guess at the structure, which DFT may not use (15 atoms): 7 s on 4 vCPUs (AMD EPYC).", "r²SCAN single point, 11 runs (15 atoms): from 19 s (100 k-points, light settings) to 4.0 min (36 k-points, spin-polarised) on 4 vCPUs (Intel Xeon), summing to 15 min.", "r²SCAN single point, 28 runs (spin-polarised): from 17 s (30 atoms, 50 k-points, light settings) to 12 min (30 atoms, 72 k-points, light settings) on 16 vCPUs, summing to 89 min.", "r²SCAN relaxation, 9 runs (spin-polarised): from 37 s (15 atoms, 100 k-points, 2 steps) to 12 min (30 atoms, 36 k-points, 13 steps) on 16 vCPUs, summing to 45 min.", "r²SCAN single point with band energies, 3 runs (30 atoms, spin-polarised): from 62 s (24 k-points, bands at 14 k-points) to 3.8 min (72 k-points, bands at 96 k-points) on 16 vCPUs (Intel Xeon), summing to 7.9 min.", "r²SCAN+SOC single point with band energies, 2 runs (30 atoms, 24 k-points): 13 min (bands at 14 k-points) and 58 min (with a search for the band edges over many further k-points) on 16 vCPUs (Intel Xeon).", "Together these used 58 vCPU-hours."]}}